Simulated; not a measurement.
{"formula": "Ba2PaIrO6", "space_group": "Fm-3m", "property": "electric field gradients and quadrupole couplings", "method": {"name": "r²SCAN", "program": "dft", "known_error": "In our tests on 74 crystals, 83 quadrupole couplings of various elements lay typically 10% from the measured ones, and within 25% four times in five, though small ones can be far off."}, "notes": ["The gradients are for atoms at rest. Vzz is the tensor's principal value of largest size. A coupling is the size of eQVzz/h, for the isotope's tabulated quadrupole moment Q (Stone, IAEA, INDC(NDS)-0833, 2021).", "Spin–orbit coupling is left out, which can move the gradients at and beside Pa and Ir. In our tests it moved some heavy elements' by next to nothing, and Bi's in Bi₂Se₃ by over half.", "The remaining notes are on the crystal's structure and ground state.", "Few compounds of Pa have been made, so a missing competing phase is likelier than usual.", "Where empty 5f levels set the gap, that in r²SCAN can be far narrower than a hybrid functional's, and we haven't tested it against measurement.", "With spin–orbit coupling a gap in r²SCAN is usually too narrow, so it needn't be nearer the real one than the gap without."], "structure": {"cell": {"a": 8.43}, "sites": [["Ba", "8c", 0.25, 0.25, 0.25], ["Pa", "4a", 0, 0, 0], ["Ir", "4b", 0.5, 0.5, 0.5], ["O", "24e", 0.2564, 0, 0]], "relaxed_in": "r²SCAN", "starting_structure": "a calculated one from the Alexandria database"}, "values": {"sites": {"Ba": {"Vzz_1e21_V_per_m2": 0.0}, "Pa": {"Vzz_1e21_V_per_m2": 0.0}, "Ir": {"Vzz_1e21_V_per_m2": 0.0}, "O": {"Vzz_1e21_V_per_m2": 5.84, "asymmetry": 0.0, "Vzz_axis": "along ⟨100⟩ (along its bonds to Ir and Pa)", "isotope": "17O", "quadrupole_coupling_size_MHz": 3.62, "highest_NQR_line_MHz": 1.09}}}, "ground_state": {"method": "r²SCAN", "program": "dft", "energy_above_hull_meV_per_atom": 12, "magnetic_order": "none"}, "notes_on_the_results": {"notes": ["Among the atoms of O, Vzz lies along 3 different directions.", "By Löwdin's projections, O's p orbital along the axis of Vzz holds 1.52 electrons, and the two across it 1.68 each on average. These counts move charge from anions to cations, so they compare only between sites with like neighbours, and to about 0.03 electron. In our tests an imbalance of under 0.2 electron followed the gradient poorly."]}, "run_times": {"this_property": ["r²SCAN single point with electric field gradients (10 atoms, 7×7×7 k-mesh): 11 s on 4 vCPUs (Intel Xeon).", "r²SCAN single point (10 atoms, 7×7×7 k-mesh): 10 s on 4 vCPUs (Intel Xeon).", "Together these used 84 vCPU-seconds."]}}